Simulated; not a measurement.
{"formula": "NiIrCu", "space_group": "Cmcm", "property": "Bader charges", "method": {"name": "r²SCAN, with Bader's analysis of the density", "program": "our DFT code", "known_error": "In our tests on over 100 crystals, our DFT code's and VASP's mean charges of an element differed by 0.01 e in the median, and by about 0.3 e at most, in perchlorates, where our DFT code's match a calculation with all the electrons."}, "notes": ["A Bader charge is not an oxidation state: in a salt it's usually smaller, and in an alloy it also counts how the atoms share the space.", "Our own script averages the atoms' charges, and gives any maximum of the density on a bond between two like atoms of a non-metal or metalloid to those atoms.", "Electrons between the atoms, as in an electride, count as an atom's unless the density has a maximum there.", "The values leave out spin–orbit coupling."], "caution": "The crystal's structure or ground state is in some doubt; see the notes after the results.", "values": {"mean_charges_e": {"Ni": 0.18, "Ir": -0.31, "Cu": 0.13}, "mean_basin_volumes_Å3": {"Ni": 10.2, "Ir": 15.5, "Cu": 11.0}}, "structure": {"cell": {"a": 2.645, "b": 13.124, "c": 4.218}, "sites": [["Ni", "4c", 0, 0.1098, 0.25], ["Ir", "4c", 0, 0.4399, 0.25], ["Cu", "4c", 0, 0.7706, 0.25]], "relaxed_in": "r²SCAN", "starting_structure": "a calculated one from the Alexandria database"}, "ground_state": {"method": "r²SCAN", "program": "our DFT code", "energy_above_hull_meV_per_atom": 95, "magnetic_order": "antiferromagnetic", "kind_of_order_is_decided_in_this_method": false}, "notes_on_the_results": {"notes": ["The remaining notes are on the crystal's structure and ground state.", "The magnetic order is undecided, since the lowest states are too close to rank with confidence. DFT often gives a metal weak moments that the real one lacks, so this one's may not be real."]}, "run_times": {"this_property": ["Our DFT code, r²SCAN single point with Bader charges (12 atoms, 630 k-points, spin-polarised): 1.7 min on 16 vCPUs (Intel Xeon)."]}}